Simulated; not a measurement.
{"material": "amorphous SiO₂/largely crystalline HfO₂ with an oxide layer of 75% Dy and 25% Tl", "family": "dipole layers between amorphous silica and largely crystalline hafnia", "design": {"dopant": "Tl", "codopant": "Dy", "share": 75}, "added_cations_1e14_per_cm2": {"Dy": 5.44, "Tl": 1.81}, "method": "Learned potentials made this structure. NEP89 quenched the two films, and PET-MAD relaxed them, and then, with every mass set to 25 u, melted the middle of the stack at 5000 K, held it at 3200 K for 4.5 ps, cooled it to 1400 K in 9 ps and then to 100 K, and relaxed it. r²SCAN in our DFT code at 500 eV (PAW, Γ point, dipole correction) then relaxed it for up to 12 steps, towards 0.12 eV/Å. Atoms tagged 0 stayed where the potentials put them, and those tagged 2 moved as one body. The undoped stacks' and crystalline oxides' values were calculated beforehand in our DFT code, with the same PAW files. A threshold shift is the vacuum step of a blank, which is the same stack with a layer of HfO₂, less this stack's. The learned potential is poor for open 4f shells, so it melted Y in place of Dy, and only the DFT relaxation tells the two apart. There Dy is trivalent, with its 4f electrons held in the core, so their levels are left out of the gap.", "check_against_measurements": "This method missed its check: for six elements, differences between mean shifts were 0.32 V off, where 0.25 was allowed and predicting no change gives 0.44. That supports a large change's direction, and not its size. The other quantities are unchecked. Measured with Dy alone, in other stacks: about −0.25 V from a 1 nm cap, of which an unknown share reached the interface (Van Elshocht et al., Journal of Vacuum Science and Technology B 27, 209, 2009). No measured shift was compared for Tl.", "limits": "There is no silicon channel, gate metal or fixed charge, and the layer was put at the interface by hand. The potentials have no explicit long-range electrostatics. PET-MAD's energies favour large dipoles more than r²SCAN's do, so it probably exaggerates differences between layers. The slab's free faces can set its gap. The melt's height is fixed by an assumed volume for each oxide, which the added thickness mostly repeats.", "note": "This is one small glass. Its step scatters from glass to glass by 0.6 to 1.2 V, depending on the layer, so only the mean of many is a prediction. A state's shares are as our DFT code divides it among the atoms, and another division would give other shares.", "caution": "Some of these results are doubtful; see the notes after them.", "zero_of_the_shifts": "The blank only adds HfO₂ to HfO₂, which should shift nothing, yet its vacuum step lies 0.26 ± 0.05 V from that of the stack with no layer, for an unknown cause. So the zero of these shifts is unsure by about that much, and those from the blank were mostly more negative than the measured ones.", "threshold_shift_of_all_cells_V": {"mean": -0.504, "standard_error": 0.078, "cells": 124, "mean_from_the_stack_with_no_layer": -0.222}, "r2SCAN": {"vacuum_step_hafnia_less_silica_eV": -2.151, "slab_gap_eV": 3.095, "highest_filled_state_shares": {"O": 0.67, "Si": 0.03, "Hf": 0.0, "Dy": 0.02, "Tl": 0.28}, "lowest_empty_state_shares": {"O": 0.39, "Si": 0.0, "Hf": 0.61, "Dy": 0.0, "Tl": 0.0}, "threshold_shift_V": 0.327, "largest_force_left_eV_per_angstrom": 0.118, "dopants": {"Dy": {"effective_coordination_number": 5.09, "oxygen_bond_angstrom": 2.245, "share_of_its_oxygens_on_Si": 0.14, "share_of_its_oxygens_on_Hf": 0.82}, "Tl": {"effective_coordination_number": 2.34, "oxygen_bond_angstrom": 2.529, "share_of_its_oxygens_on_Si": 0.4, "share_of_its_oxygens_on_Hf": 0.6}}, "Si_O_Si_bridges": 46, "oxygens_on_one_Si": 4, "O_O_bonds": 0}, "structure_from_the_learned_potentials": {"cell_angstrom": [10.5, 10.5, 29.0], "elements": "O Si O O O O O O Si Si O O O Si O O O Si O O Si O O O Si Si O Si Si Si Si O O O O O O Si Si O Si O Si O O O O O Si Si O O O Si O O O Si O O Si O Si O O Si Si O O O O O Hf O O O Hf O O O O O O O O O Hf O Hf O O O O O O O Hf O O O O O Hf O Hf O O O Hf O Hf Hf Hf O O O Hf O Hf Hf O O O Hf Hf O Hf O Hf O O Hf O O O Hf O Hf Hf Hf O Hf O O O Dy Tl Tl Dy Dy Dy O Dy O O O Dy O O O O O", "tags": "110000110001111101010001101100011000100010010101110001001001010101101000212111222211222212122122111221111212222212121111211221222122111112122111111111111111111111", "positions_angstrom": [[0.429, 4.452, 11.697], [0.826, 1.128, 9.198], [7.84, 9.416, 5.569], [8.157, 5.403, 7.358], [1.144, 0.239, 5.815], [3.814, 4.537, 5.556], [6.372, 8.672, 10.194], [6.659, 0.832, 9.656], [5.002, 1.686, 6.091], [2.759, 5.348, 6.518], [5.724, 2.92, 5.345], [1.687, 0.015, 10.048], [4.275, 10.192, 9.522], [3.058, 9.875, 10.532], [8.227, 4.378, 11.897], [6.729, 6.524, 11.911], [7.448, 3.324, 8.866], [9.534, 5.107, 11.24], [1.737, 1.59, 7.937], [3.438, 10.312, 12.111], [8.158, 5.497, 5.73], [0.932, 2.723, 5.617], [3.029, 6.828, 5.937], [9.343, 5.048, 9.641], [9.609, 8.254, 11.71], [9.995, 9.21, 8.621], [9.837, 8.647, 10.127], [1.463, 3.205, 11.457], [6.322, 9.556, 6.135], [4.019, 7.942, 6.553], [8.679, 4.283, 8.408], [4.969, 5.474, 9.969], [9.604, 6.619, 11.767], [1.177, 5.092, 6.417], [6.14, 9.698, 7.753], [0.122, 8.522, 5.572], [5.377, 8.606, 12.6], [4.744, 5.787, 8.415], [5.435, 4.437, 5.8], [9.903, 0.354, 8.67], [6.887, 5.042, 12.572], [5.652, 0.36, 5.474], [0.051, 3.935, 6.195], [5.457, 4.28, 12.21], [9.838, 3.474, 7.59], [5.107, 2.869, 10.016], [8.956, 8.503, 7.608], [3.137, 8.273, 10.992], [3.764, 8.708, 12.464], [6.21, 2.265, 9.01], [4.578, 7.365, 7.989], [5.369, 8.294, 5.721], [9.338, 4.465, 5.241], [6.655, 8.122, 11.711], [8.583, 6.984, 5.33], [2.973, 9.179, 6.462], [0.748, 2.416, 10.173], [1.333, 9.26, 6.419], [5.412, 1.902, 7.636], [1.554, 2.318, 12.757], [9.041, 8.372, 5.986], [8.086, 8.738, 12.141], [1.845, 1.586, 6.318], [0.17, 8.711, 12.799], [5.596, 4.886, 7.362], [4.553, 4.132, 10.846], [5.877, 9.939, 9.312], [3.397, 1.702, 5.908], [3.08, 8.054, 13.765], [3.217, 5.222, 8.101], [0.969, 8.95, 7.976], [6.674, 5.241, 5.101], [6.444, 7.787, 23.473], [9.237, 7.803, 18.262], [10.4, 6.049, 23.846], [1.372, 3.836, 18.004], [7.999, 9.594, 18.613], [9.356, 2.575, 20.078], [2.342, 9.545, 23.893], [5.146, 9.536, 23.842], [2.66, 4.29, 22.069], [10.441, 4.3, 21.883], [4.159, 9.798, 16.047], [4.269, 2.54, 20.211], [2.342, 6.039, 23.887], [7.916, 0.79, 22.082], [6.442, 0.788, 23.469], [7.588, 9.541, 23.899], [0.255, 4.296, 19.684], [10.447, 0.792, 21.886], [6.423, 6.111, 20.019], [10.392, 2.552, 23.837], [2.666, 0.79, 22.078], [3.771, 5.82, 15.737], [5.197, 7.782, 21.884], [7.919, 7.795, 22.088], [7.559, 7.763, 16.095], [8.72, 2.734, 16.316], [4.175, 0.945, 18.155], [5.19, 4.286, 21.877], [2.336, 2.544, 23.888], [1.172, 6.164, 19.292], [5.28, 0.629, 19.823], [9.281, 9.58, 20.264], [2.766, 2.528, 18.612], [10.449, 7.806, 21.893], [1.448, 2.506, 20.148], [7.913, 4.296, 22.076], [3.78, 6.039, 22.36], [7.583, 2.541, 23.888], [9.031, 6.045, 22.372], [1.192, 4.293, 23.466], [4.004, 7.845, 15.621], [5.195, 0.783, 21.881], [3.982, 9.546, 20.119], [5.145, 6.032, 23.838], [5.191, 7.755, 19.622], [9.369, 0.7, 18.237], [0.07, 7.756, 19.792], [7.922, 5.978, 18.735], [5.141, 2.54, 23.835], [6.844, 3.963, 18.764], [6.485, 9.478, 19.943], [1.198, 7.795, 23.476], [1.193, 0.794, 23.471], [3.973, 6.093, 20.255], [3.782, 9.54, 22.365], [7.588, 6.038, 23.897], [9.026, 2.545, 22.363], [7.14, 4.928, 14.16], [10.398, 9.553, 23.857], [3.777, 2.54, 22.358], [3.982, 4.204, 18.13], [6.828, 1.088, 18.521], [9.132, 7.201, 15.091], [8.308, 2.602, 18.242], [9.351, 4.497, 18.205], [6.438, 4.289, 23.465], [0.269, 0.74, 19.698], [9.035, 9.545, 22.377], [2.667, 7.792, 22.081], [5.128, 4.477, 19.765], [1.218, 9.363, 19.515], [9.29, 6.018, 20.293], [7.502, 5.732, 16.738], [9.196, 4.834, 15.582], [3.444, 1.697, 13.825], [10.252, 0.916, 15.685], [5.638, 4.723, 15.822], [2.783, 9.594, 17.914], [2.208, 5.738, 17.244], [7.571, 9.753, 16.556], [0.741, 7.486, 14.542], [1.55, 0.984, 18.047], [1.95, 8.016, 16.356], [5.906, 7.462, 15.177], [5.724, 0.739, 16.454], [0.722, 5.506, 15.557], [6.803, 7.773, 18.154], [5.532, 2.669, 15.836], [2.97, 3.878, 11.101], [4.063, 7.7, 17.939]]}, "structure_after_r2SCAN": {"cell_angstrom": [10.5, 10.5, 29.0], "elements": "O Si O O O O O O Si Si O O O Si O O O Si O O Si O O O Si Si O Si Si Si Si O O O O O O Si Si O Si O Si O O O O O Si Si O O O Si O O O Si O O Si O Si O O Si Si O O O O O Hf O O O Hf O O O O O O O O O Hf O Hf O O O O O O O Hf O O O O O Hf O Hf O O O Hf O Hf Hf Hf O O O Hf O Hf Hf O O O Hf Hf O Hf O Hf O O Hf O O O Hf O Hf Hf Hf O Hf O O O Dy Tl Tl Dy Dy Dy O Dy O O O Dy O O O O O", "tags": "110000110001111101010001101100011000100010010101110001001001010101101000212111222211222212122122111221111212222212121111211221222122111112122111111111111111111111", "positions_angstrom": [[0.415, 4.503, 11.669], [0.806, 1.154, 9.19], [7.84, 9.416, 5.569], [8.157, 5.403, 7.358], [1.144, 0.239, 5.815], [3.814, 4.537, 5.556], [6.349, 8.715, 10.164], [6.65, 0.856, 9.667], [5.002, 1.686, 6.091], [2.759, 5.348, 6.518], [5.724, 2.92, 5.345], [1.66, 0.04, 10.033], [4.253, 10.24, 9.434], [3.06, 9.95, 10.471], [8.211, 4.461, 11.941], [6.686, 6.601, 11.837], [7.448, 3.324, 8.866], [9.516, 5.165, 11.245], [1.737, 1.59, 7.937], [3.496, 10.463, 12.006], [8.158, 5.497, 5.73], [0.932, 2.723, 5.617], [3.029, 6.828, 5.937], [9.302, 5.075, 9.651], [9.596, 8.31, 11.684], [9.995, 9.21, 8.621], [9.807, 8.627, 10.099], [1.437, 3.246, 11.445], [6.322, 9.556, 6.135], [4.019, 7.942, 6.553], [8.679, 4.283, 8.408], [4.96, 5.493, 9.97], [9.599, 6.674, 11.796], [1.177, 5.092, 6.417], [6.14, 9.698, 7.753], [0.122, 8.522, 5.572], [5.392, 8.736, 12.569], [4.744, 5.787, 8.415], [5.435, 4.437, 5.8], [9.903, 0.354, 8.67], [6.857, 5.153, 12.563], [5.652, 0.36, 5.474], [0.051, 3.935, 6.195], [5.458, 4.337, 12.209], [9.838, 3.474, 7.59], [5.104, 2.893, 10.021], [8.956, 8.503, 7.608], [3.147, 8.369, 10.984], [3.788, 8.876, 12.418], [6.2, 2.281, 9.008], [4.578, 7.365, 7.989], [5.369, 8.294, 5.721], [9.338, 4.465, 5.241], [6.643, 8.2, 11.676], [8.583, 6.984, 5.33], [2.973, 9.179, 6.462], [0.741, 2.447, 10.161], [1.333, 9.26, 6.419], [5.412, 1.902, 7.636], [1.513, 2.372, 12.755], [9.041, 8.372, 5.986], [8.077, 8.802, 12.114], [1.845, 1.586, 6.318], [0.176, 8.871, 12.69], [5.596, 4.886, 7.362], [4.551, 4.158, 10.847], [5.859, 9.98, 9.288], [3.397, 1.702, 5.908], [3.078, 8.333, 13.748], [3.217, 5.222, 8.101], [0.969, 8.95, 7.976], [6.674, 5.241, 5.101], [6.47, 8.242, 23.316], [9.267, 8.253, 18.089], [10.426, 6.504, 23.69], [1.375, 4.256, 17.871], [8.013, 10.058, 18.482], [9.365, 3.035, 19.934], [2.368, 10.0, 23.737], [5.173, 9.991, 23.686], [2.686, 4.744, 21.913], [10.467, 4.755, 21.727], [4.114, 10.234, 15.889], [4.28, 2.987, 20.055], [2.368, 6.494, 23.731], [7.942, 1.245, 21.926], [6.468, 1.243, 23.313], [7.614, 9.996, 23.743], [0.27, 4.732, 19.53], [10.473, 1.247, 21.73], [6.44, 6.542, 19.879], [10.418, 3.007, 23.681], [2.692, 1.245, 21.922], [3.836, 6.232, 15.658], [5.223, 8.237, 21.728], [7.945, 8.25, 21.932], [7.645, 8.203, 15.989], [8.663, 3.154, 16.165], [4.194, 1.361, 17.999], [5.216, 4.741, 21.72], [2.362, 2.999, 23.732], [1.181, 6.599, 19.155], [5.281, 1.074, 19.666], [9.291, 10.022, 20.113], [2.775, 2.956, 18.46], [10.475, 8.261, 21.737], [1.475, 2.951, 20.014], [7.939, 4.751, 21.92], [3.806, 6.494, 22.203], [7.609, 2.996, 23.732], [9.057, 6.5, 22.216], [1.219, 4.748, 23.31], [4.082, 8.24, 15.576], [5.222, 1.238, 21.725], [3.996, 9.99, 19.969], [5.171, 6.487, 23.682], [5.238, 8.209, 19.491], [9.379, 1.158, 18.099], [0.088, 8.198, 19.625], [7.943, 6.417, 18.603], [5.167, 2.995, 23.679], [6.825, 4.42, 18.553], [6.499, 9.942, 19.807], [1.224, 8.25, 23.32], [1.219, 1.248, 23.315], [3.991, 6.544, 20.096], [3.808, 9.995, 22.209], [7.614, 6.492, 23.741], [9.052, 3.0, 22.207], [7.094, 5.199, 14.155], [10.424, 10.008, 23.701], [3.803, 2.995, 22.202], [3.999, 4.648, 17.973], [6.834, 1.53, 18.374], [9.185, 7.579, 14.981], [8.308, 3.036, 18.084], [9.362, 4.926, 18.048], [6.464, 4.744, 23.308], [0.287, 1.188, 19.543], [9.061, 10.0, 22.221], [2.693, 8.247, 21.925], [5.132, 4.927, 19.611], [1.223, 9.81, 19.384], [9.308, 6.471, 20.141], [7.553, 6.192, 16.616], [9.196, 5.244, 15.464], [3.565, 1.935, 13.645], [9.986, 1.193, 15.408], [5.651, 5.088, 15.887], [2.782, 10.016, 17.779], [2.228, 6.148, 17.12], [7.628, 10.206, 16.413], [0.822, 7.834, 14.492], [1.57, 1.418, 17.92], [1.973, 8.4, 16.325], [5.975, 7.935, 15.107], [5.719, 1.13, 16.291], [0.758, 5.878, 15.468], [6.85, 8.229, 18.05], [5.429, 3.056, 15.74], [2.97, 3.896, 11.121], [4.151, 8.162, 17.796]]}, "notes_on_the_results": {"known_limit": "Where our DFT code holds a lanthanide's 4f shell in the core, it uses pslibrary's PAW files with an added f projector. That projector was set by agreement with VASP, so a repeat in VASP isn't wholly independent. "}, "run_times": ["melt and quench of 2 cells with the learned potential PET-MAD, 64 runs (162 atoms): 2,609 to 7,715 s each on 4 vCPUs (AMD EPYC, Intel Xeon).", "r²SCAN relaxation in our DFT code, 124 runs (162 atoms): 99 to 851 s each on 16 vCPUs (AMD EPYC, Intel Xeon).", "HSE06 single point in our DFT code, 4 runs (162 atoms): 441 to 795 s each on 16 vCPUs (AMD EPYC, Intel Xeon)."]}